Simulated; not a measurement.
{"formula": "C17H17N3O3", "space_group": "P-1", "property": "refractive index and optical absorption", "method": {"name": "r²SCAN+rVV10 by independent particles, moved to HSE06's gap, without excitons, local fields, phonons or spin–orbit coupling", "program": "dft", "known_error": "In our tests on three crystals of molecules or rare-gas atoms the refractive index was 6 to 9% too high, partly because their relaxed cells are denser than the measured ones."}, "notes": ["Local fields, which are strong in a molecule or a molecular ion, would lower the index most along its bonds, and can halve the birefringence, though they hardly changed a carbonate's.", "The onsets rest on HSE06's gap, which is too narrow in such crystals, and leave out excitons, which lower a real edge and so take back much of that error, or reverse it. In our two tests, that gap lay 0.3 and 0.4 eV above the measured edge of absorption.", "Coordinates of k are in the reciprocal axes of the conventional cell.", "The remaining notes are on the crystal's structure and ground state.", "In a crystal of molecules, the gap in r²SCAN+rVV10 was typically 35 to 45% narrower than by G₀W₀ in our tests."], "values": {"refractive_index_at_long_wavelengths": 1.79, "electronic_permittivity": 3.21, "refractive_index_at_589_nm": 1.85, "refractive_index_at_589_nm_by_polarisation": {"at 19° from a": 1.69, "at 19° from b": 1.84, "at 29° from c": 2.0}, "birefringence_at_long_wavelengths": 0.268, "birefringence_at_589_nm": 0.31, "abbe_number": 19, "onset_of_direct_absorption_at_1_per_μm_eV": 3.85, "onset_above_band_gap_eV": 0.07, "onset_of_direct_absorption_at_10_per_μm_eV": 4.16, "direct_absorption_at_589_nm_per_μm": 0, "efficiency_of_an_ideal_solar_cell_0.5_μm_thick_by_direct_absorption_percent": 0.2}, "structure": {"cell": {"a": 7.619, "b": 8.573, "c": 10.792, "alpha": 87.69, "beta": 85.12, "gamma": 88.98}, "sites": [["C", "2i", 0.005, 0.204, 0.43], ["C", "2i", 0.0335, 0.7393, 0.4512], ["C", "2i", 0.0508, 0.2865, 0.1017], ["C", "2i", 0.0943, 0.3437, 0.9656], ["C", "2i", 0.1132, 0.8966, 0.6147], ["C", "2i", 0.1914, 0.7864, 0.3844], ["C", "2i", 0.196, 0.0994, -0.002], ["C", "2i", 0.2459, 0.3817, 0.5503], ["C", "2i", 0.2416, 0.7282, 0.2578], ["C", "2i", 0.2933, 0.9589, 0.9598], ["C", "2i", 0.3002, 0.8867, 0.4397], ["C", "2i", 0.3255, 0.8332, 0.0442], ["C", "2i", 0.3375, 0.4696, 0.6437], ["C", "2i", 0.361, 0.9508, 0.8357], ["C", "2i", 0.4247, 0.7046, 1.0013], ["C", "2i", 0.4567, 0.8219, 0.7939], ["C", "2i", 0.4891, 0.6992, 0.8773], ["H", "2i", 0.0202, 0.6237, 0.0843], ["H", "2i", 0.091, 0.72, 0.8725], ["H", "2i", 0.0825, 0.9432, 0.7063], ["H", "2i", 0.1251, 0.2336, 0.374], ["H", "2i", 0.1071, 0.3612, 0.1673], ["H", "2i", 0.1893, 0.4385, 0.956], ["H", "2i", 0.2146, 0.9541, 0.1901], ["H", "2i", 0.2367, 0.4492, 0.4627], ["H", "2i", 0.2702, 0.5807, 0.6625], ["H", "2i", 0.311, 0.2692, 0.531], ["H", "2i", 0.3394, 0.4006, 0.7309], ["H", "2i", 0.3364, 0.0475, 0.7716], ["H", "2i", 0.4238, 0.9236, 0.3902], ["H", "2i", 0.4532, 0.6112, 0.0668], ["H", "2i", 0.4736, 0.4925, 0.6094], ["H", "2i", 0.4322, 0.4, 0.1548], ["H", "2i", 0.5053, 0.8177, 0.6969], ["O", "2i", 0.0705, 0.3522, 0.6068], ["O", "2i", 0.1777, 0.2096, 0.9064], ["O", "2i", 0.2606, 0.5884, 0.2387], ["N", "2i", 0.1301, 0.1296, 0.108], ["N", "2i", 0.2651, 0.8455, 0.169], ["N", "2i", 0.2644, 0.9422, 0.5531]], "relaxed_in": "r²SCAN+rVV10", "starting_structure": "a measured one from the Crystallography Open Database"}, "ground_state": {"method": "r²SCAN+rVV10", "program": "dft", "energy_above_hull_meV_per_atom": 210, "magnetic_order": "none"}, "notes_on_the_results": {"notes": ["Every transition is moved up by 0.76 eV, which makes the least direct gap 3.85 eV, as in HSE06. The band gap in HSE06 is 3.78 eV, and without phonons nothing is absorbed between the two.", "The transition across r²SCAN+rVV10's least direct gap, at the zone-boundary point k = (0.5, 0, 0), is weak: its Kane energy 2|p|²/m is 0.80 eV, as a mean over polarisations. The first transition at that point whose mean Kane energy is 1 eV or more lies 0.65 eV higher.", "Some polarisation reaches 1 per μm at 3.85 eV, and at 4.32 eV all of them do, a spread of 0.48 eV. The first polarisation lies at 29° from b and the last at 19° from a, 87° apart.", "Up to 11 eV, the mean ε₂, smoothed by 0.1 eV, has peaks of 3.6 at 4.7 eV, 3.5 at 5.8 eV and 2.4 at 6.4 eV."]}, "run_times": {"this_property": ["HSE06 single point with band energies (80 atoms, 12 k-points, bands at 6 k-points): 43 s on 32 vCPUs (Intel Xeon).", "r²SCAN+rVV10 single point with independent-particle optics (80 atoms, 24 k-points, 12-point k-mesh for the optics, 297 bands, k·p interpolation between the k-points): 61 s on 16 vCPUs (AMD EPYC).", "r²SCAN+rVV10 single point with independent-particle optics (80 atoms, 24 k-points, 1 k-point for the optics, 108 empty bands): 33 s on 16 vCPUs (AMD EPYC).", "Together these used 48 vCPU-minutes."]}}